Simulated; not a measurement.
{"material": "amorphous Ta₅₉Ge₄₁ oxide", "family": "optical oxide films and glasses", "design": {"base": "Ta", "second": "Ge", "second_percent": 41, "third": null, "third_percent": 0, "fourth": null, "fourth_percent": 0}, "nominal_atomic_percent": {"Ge": 12.44, "O": 69.65, "Ta": 17.91}, "method": "One cell of this glass, which learned potentials quenched from the melt and DFT then relaxed. One cell's values scatter about the glass's. Springs kept the hot anions from pairing. So fast a quench leaves more disorder than a real glass has, and the composition may really crystallise or unmix. VASP then calculated the cells in r²SCAN+rVV10 at one k-point, without spin. A cell counts as relaxed if no force is over 0.15 eV/Å. A learned potential proposes how the ions follow a strain or a field, and directions in which it slides are pinned. That can leave one cell's modulus a fifth too high. The moduli are Voigt's averages, an upper bound. Neighbours are counted within 1.32 times the cation's usual distance to its three nearest anions, and their means are over the cations. The mean bond length averages each kind of bond's median. The formation energy is from the elements' crystals and molecules, whose runs had their own cutoff and k-meshes, with no correction. The electrons' responses are plain r²SCAN's. The spectrum is of independent electrons on a finer mesh, with the empty bands raised by HSE06's shift. Tauc's line is fitted where α is 30,000 to 200,000 per cm, and no gap is given where it ends well below the cells' lowest transitions. The index is at 633 nm, from ε∞ in a finite field, with that spectrum's dispersion.", "check_against_measurements": {"summary": "Against measurements on dense films and bulk glasses of oxides and oxynitrides, this method's mean error, and its root-mean-square error in a change, were: density 1% low and 5% (45 cases); Young's modulus 18% low and 21% (29 cases); index 1% high and 3% (34 cases); dielectric constant κ 3% low and 37% (76 cases); Tauc gap 13% low and 23% (31 cases, and 1 with no value). Over amorphous materials of all sorts, they were 1% high and 2% for 50 bond lengths, and 1% high and 13% for 53 coordination numbers. No formation energy or thermal conductivity was compared.", "properties": {"density": {"bar": "met", "least_change_taken_as_resolved": "12%"}, "Young's modulus": {"bar": "missed, with an error in a change of 21% (23% among films), against a bar of 11% and 64% for predicting no change", "least_change_taken_as_resolved": "26%"}, "refractive index": {"bar": "missed, with an error in a change of 4.1% among films, against a bar of 3.5% and 19% for predicting no change", "least_change_taken_as_resolved": "7%"}, "dielectric constant κ": {"bar": "missed, with an error in a change of 37% (45% among films), against a bar of 15% and 90% for predicting no change", "least_change_taken_as_resolved": "57%"}, "Tauc gap": {"bar": "missed, with an error in a change of 23%, against a bar of 9% and 39% for predicting no change", "least_change_taken_as_resolved": "26%"}, "mean bond length": {"bar": "missed, with an error in a change of 2.7% among films, against a bar of 2% and 22% for predicting no change", "least_change_taken_as_resolved": "4%"}, "mean coordination number": {"bar": "missed, with an error in a change of 13% (15% among films), against a bar of 10% and 69% for predicting no change", "least_change_taken_as_resolved": "17%"}}}, "atoms_in_the_cell": {"Ge": 12, "O": 69, "Ta": 18}, "density_g_per_cm3": 5.86, "youngs_modulus_gpa": 61.043, "mean_coordination": 5.0, "mean_bond_length_angstrom": 1.88, "formation_energy_ev_per_atom": -2.546, "static_dielectric_constant": 12.125, "refractive_index": 1.895, "tauc_gap_ev": 5.007, "bulk_modulus_gpa": 45.462, "shear_modulus_gpa": 23.916, "electronic_dielectric_constant": 3.472, "hse06_gap_between_levels_at_gamma_ev": 5.057, "failures": [], "structure_from_the_learned_potential": {"cubic_cell_side_angstrom": 11.411, "positions_angstrom": {"Ge": [[2.214, 1.619, 2.669], [6.6, 8.465, 0.764], [3.947, 9.219, 0.17], [10.494, 9.871, 6.505], [8.521, 3.759, 3.701], [8.05, 9.267, 4.997], [2.895, 8.32, 4.711], [5.322, 4.536, 5.944], [7.429, 0.447, 8.902], [6.052, 9.012, 9.118], [3.248, 10.686, 8.841], [5.988, 7.757, 6.724]], "O": [[1.767, 9.118, 3.661], [6.661, 5.267, 11.115], [6.46, 1.369, 10.041], [7.982, 5.719, 7.442], [6.848, 0.464, 7.27], [10.326, 8.466, 0.025], [5.34, 9.627, 1.124], [8.442, 3.181, 11.359], [1.963, 4.599, 5.192], [0.402, 10.681, 2.088], [11.406, 8.541, 7.063], [4.74, 4.355, 4.329], [0.166, 6.994, 9.18], [2.699, 6.437, 8.563], [8.665, 8.194, 3.769], [3.881, 7.484, 0.165], [0.372, 2.398, 6.603], [3.055, 1.905, 5.86], [6.644, 3.419, 6.267], [8.118, 9.189, 1.151], [5.417, 0.857, 5.062], [5.287, 5.857, 8.825], [6.569, 7.034, 1.731], [11.073, 8.341, 2.38], [8.799, 1.975, 6.535], [11.028, 1.989, 0.474], [7.106, 7.79, 8.149], [2.848, 3.177, 2.948], [4.906, 8.727, 7.765], [3.938, 11.259, 7.397], [2.345, 7.765, 6.283], [4.478, 9.901, 9.971], [2.552, 0.512, 9.81], [7.788, 2.222, 3.994], [4.759, 3.538, 9.914], [1.789, 10.953, 5.684], [2.139, 1.374, 0.939], [4.054, 9.597, 5.056], [4.01, 4.208, 7.052], [9.013, 1.093, 9.108], [8.86, 9.266, 6.539], [2.1, 9.355, 8.815], [8.896, 6.477, 9.956], [6.465, 8.687, 5.355], [9.94, 3.655, 8.058], [7.895, 10.983, 4.646], [7.338, 4.001, 9.014], [7.315, 4.803, 2.975], [6.374, 7.897, 10.493], [1.155, 7.343, 0.316], [0.216, 10.667, 10.9], [9.838, 3.663, 2.555], [0.234, 1.792, 9.364], [3.402, 6.835, 3.979], [10.737, 11.325, 7.384], [1.751, 5.494, 2.243], [9.104, 4.439, 5.21], [3.043, 0.278, 3.516], [2.138, 3.651, 8.389], [2.671, 4.934, 10.764], [5.966, 3.275, 1.037], [7.244, 10.22, 9.462], [2.425, 9.783, 0.643], [5.606, 6.258, 5.998], [0.735, 1.33, 3.594], [10.68, 10.287, 4.792], [9.459, 6.29, 1.219], [11.037, 4.838, 11.153], [4.253, 5.391, 1.817]], "Ta": [[10.425, 1.722, 7.919], [3.022, 4.951, 3.638], [10.567, 6.67, 10.713], [0.996, 0.926, 10.88], [1.515, 7.811, 7.971], [7.149, 5.979, 9.207], [6.479, 3.152, 10.607], [0.888, 10.844, 4.013], [3.601, 4.78, 8.973], [6.118, 5.14, 1.564], [10.058, 3.52, 0.691], [7.242, 1.118, 5.475], [8.481, 3.987, 6.947], [2.607, 6.147, 0.701], [9.328, 7.948, 1.996], [0.556, 9.29, 0.869], [2.023, 3.232, 6.533], [3.702, 0.03, 5.446]]}}, "structure_relaxed_by_dft": {"cubic_cell_side_angstrom": 11.403, "positions_angstrom": {"Ge": [[2.215, 1.627, 2.661], [6.585, 8.448, 0.788], [3.923, 9.23, 0.178], [10.505, 9.867, 6.49], [8.553, 3.764, 3.734], [8.065, 9.244, 4.993], [2.909, 8.329, 4.686], [5.311, 4.536, 5.916], [7.451, 0.439, 8.91], [6.035, 9.012, 9.124], [3.234, 10.692, 8.836], [5.981, 7.742, 6.727]], "O": [[1.756, 9.122, 3.653], [6.611, 5.269, 11.129], [6.499, 1.373, 10.057], [7.929, 5.74, 7.433], [6.846, 0.457, 7.28], [10.274, 8.421, 0.043], [5.319, 9.61, 1.152], [8.443, 3.278, 11.403], [1.957, 4.635, 5.172], [0.371, 10.688, 2.082], [0.063, 8.543, 6.982], [4.754, 4.374, 4.279], [0.149, 7.005, 9.116], [2.68, 6.401, 8.565], [8.67, 8.165, 3.758], [3.854, 7.49, 0.165], [0.356, 2.43, 6.577], [3.031, 1.904, 5.814], [6.626, 3.408, 6.265], [8.12, 9.154, 1.153], [5.414, 0.87, 5.076], [5.272, 5.827, 8.803], [6.622, 7.013, 1.76], [11.049, 8.313, 2.372], [8.792, 1.983, 6.554], [11.02, 2.061, 0.475], [7.093, 7.79, 8.165], [2.845, 3.192, 2.916], [4.888, 8.717, 7.763], [3.939, 11.267, 7.391], [2.445, 7.74, 6.273], [4.475, 9.907, 9.973], [2.523, 0.492, 9.833], [7.819, 2.22, 4.013], [4.769, 3.508, 9.894], [1.786, 10.933, 5.68], [2.14, 1.37, 0.935], [4.073, 9.604, 5.028], [3.995, 4.196, 7.022], [9.037, 1.08, 9.119], [8.881, 9.225, 6.539], [2.117, 9.331, 8.813], [8.894, 6.423, 9.961], [6.476, 8.666, 5.358], [9.928, 3.664, 8.085], [7.893, 10.969, 4.664], [7.346, 4.009, 9.025], [7.331, 4.782, 2.992], [6.357, 7.882, 10.5], [1.132, 7.342, 0.274], [0.157, 10.655, 10.888], [9.889, 3.67, 2.613], [0.24, 1.787, 9.347], [3.403, 6.855, 3.92], [10.746, 11.325, 7.366], [1.716, 5.506, 2.229], [9.08, 4.462, 5.254], [3.04, 0.28, 3.501], [2.132, 3.61, 8.374], [2.697, 4.899, 10.755], [5.943, 3.264, 1.063], [7.244, 10.206, 9.475], [2.392, 9.78, 0.655], [5.576, 6.259, 5.974], [0.732, 1.356, 3.59], [10.655, 10.295, 4.776], [9.497, 6.171, 1.229], [11.117, 4.848, 11.112], [4.227, 5.411, 1.804]], "Ta": [[10.42, 1.738, 7.902], [3.012, 4.969, 3.61], [10.598, 6.651, 10.667], [0.951, 0.931, 10.892], [1.547, 7.798, 7.93], [7.13, 5.997, 9.225], [6.484, 3.154, 10.626], [0.877, 10.856, 4.002], [3.599, 4.744, 8.959], [6.102, 5.117, 1.597], [10.07, 3.616, 0.729], [7.241, 1.122, 5.487], [8.445, 3.996, 6.999], [2.591, 6.134, 0.68], [9.309, 7.861, 1.975], [0.516, 9.284, 0.868], [2.019, 3.246, 6.504], [3.699, 0.039, 5.436]]}}, "run_times": ["melt and quench on the learned potential PET-MAD-S 1.6 (with VASP's single points, to correct its pressure), 6 runs (99 to 102 atoms): 7,364 to 14,751 s each on 4 vCPUs (AMD EPYC, Intel Xeon).", "r²SCAN+rVV10 relaxation in VASP, 6 runs (99 to 102 atoms): 815 to 3,413 s each on 16 vCPUs (AMD EPYC, Intel Xeon).", "r²SCAN response to a field in VASP, 4 runs (99 to 102 atoms): 3,053 to 3,814 s each on 16 vCPUs (AMD EPYC, Intel Xeon).", "r²SCAN response to a field in VASP (again, by damped steps, as the Born charges had missed their sum rule), 2 runs (99 atoms): 4,432 to 5,029 s each on 16 vCPUs (AMD EPYC).", "r²SCAN+rVV10 force constants in VASP, 4 runs (99 to 102 atoms): 1,344 to 2,083 s each on 16 vCPUs (AMD EPYC, Intel Xeon).", "r²SCAN+rVV10 elastic constants in VASP, 6 runs (99 to 102 atoms): 1,736 to 2,573 s each on 16 vCPUs (AMD EPYC, Intel Xeon).", "HSE06 levels in VASP, 4 runs (99 to 102 atoms): 267 to 414 s each on 16 vCPUs (AMD EPYC).", "r²SCAN optical spectrum in VASP, 4 runs (99 to 102 atoms): 543 to 888 s each on 16 vCPUs (AMD EPYC, Intel Xeon)."]}